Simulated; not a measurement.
{"formula": "Ti2ON2", "space_group": "P1", "property": "band gap", "method": {"name": "HSE06, without phonons or spin–orbit coupling, but for the values that name the coupling", "program": "dft", "known_error": "In our tests on 25 oxides of early transition metals to which it gave 2 to 4 eV, HSE06 missed the measured gap, mostly an edge of absorption, by 0.4 eV on average, and was usually too wide."}, "structure": {"cell": {"a": 8.152, "b": 8.166, "c": 8.168, "alpha": 109.64, "beta": 109.36, "gamma": 109.34}, "sites": [["Ti", "1a", 0, 0, 0], ["Ti", "1a", 0.0066, 0.5114, 0.4991], ["Ti", "1a", 0.0389, 0.284, 0.8324], ["Ti", "1a", 0.2178, 0.2491, 0.5393], ["Ti", "1a", 0.2476, 0.0468, 0.7813], ["Ti", "1a", 0.2645, 0.5508, 0.2962], ["Ti", "1a", 0.2996, 0.8408, 0.0394], ["Ti", "1a", 0.4661, 0.803, 0.7546], ["Ti", "1a", 0.5017, 0.5783, 0.0769], ["Ti", "1a", 0.5156, 0.0874, 0.5799], ["Ti", "1a", 0.5618, 0.3053, 0.3326], ["Ti", "1a", 0.7148, 0.7567, 0.5475], ["Ti", "1a", 0.7447, 0.042, 0.2793], ["Ti", "1a", 0.7715, 0.5563, 0.7951], ["Ti", "1a", 0.8152, 0.3433, 0.0517], ["Ti", "1a", 0.9766, 0.8074, 0.2547], ["O", "1a", 0.2537, 0.593, 0.0643], ["O", "1a", 0.27, 0.5064, 0.5253], ["O", "1a", 0.2968, 0.0932, 0.0651], ["O", "1a", 0.4807, 0.3252, 0.5598], ["O", "1a", 0.5344, 0.0872, 0.8448], ["O", "1a", 0.7114, 0.543, 0.0214], ["O", "1a", 0.7695, 0.8217, 0.3404], ["O", "1a", 0.992, 0.2889, 0.568], ["N", "1a", 0.0267, 0.2756, 0.0677], ["N", "1a", 0.0333, 0.5958, 0.3037], ["N", "1a", 0.0336, 0.7691, 0.026], ["N", "1a", 0.2129, 0.7736, 0.7537], ["N", "1a", 0.2209, 0.9995, 0.5196], ["N", "1a", 0.3086, 0.3234, 0.8346], ["N", "1a", 0.4837, 0.4964, 0.2782], ["N", "1a", 0.4925, 0.8222, 0.5199], ["N", "1a", 0.5252, 0.0426, 0.3333], ["N", "1a", 0.5344, 0.8113, 0.0192], ["N", "1a", 0.7196, 0.7817, 0.8032], ["N", "1a", 0.7469, 0.2697, 0.2393], ["N", "1a", 0.7953, 0.3085, 0.7802], ["N", "1a", 0.8066, 0.5525, 0.5675], ["N", "1a", 0.9827, 0.0069, 0.7388], ["N", "1a", 0.9983, 0.0599, 0.2573]], "relaxed_in": "r²SCAN", "starting_structure": "a calculated one from the Materials Project"}, "values": {"band_gap_eV": 2.01, "gap_type": "direct", "valence_top_at": "Γ", "conduction_bottom_at": "Γ", "least_direct_gap_eV": 2.01, "band_gap_with_spin_orbit_eV": 2.01}, "ground_state": {"method": "r²SCAN", "program": "dft", "energy_above_hull_meV_per_atom": 63, "band_gap_eV": 1.25, "magnetic_order": "none"}, "notes_on_the_results": {"notes": ["Spin–orbit coupling doesn't change the gap in r²SCAN on this structure, and so is taken not to change HSE06's."]}, "run_times": {"this_property": ["HSE06 single point with band energies (40 atoms, 48 k-points, bands at 4 k-points): 70 s on 32 vCPUs (AMD EPYC).", "r²SCAN+SOC single point with band energies (40 atoms, 3×3×3 k-mesh, with a search for the band edges over many further k-points): 3.8 min on 16 vCPUs (AMD EPYC).", "Together these used 99 vCPU-minutes.", "Of these, the runs added for a study of the band edges with spin–orbit coupling (methods run: r²SCAN+SOC) used 61 vCPU-minutes.", "A calculation may also rest on runs that weren't added for it."]}}